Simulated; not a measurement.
{"formula": "WCo3", "space_group": "I4/mmm", "property": "Bader charges", "method": {"name": "r²SCAN, with Bader's analysis of the density", "program": "our DFT code", "known_error": "In our tests on over 100 crystals, our DFT code's and VASP's mean charges of an element differed by 0.01 e in the median, and by about 0.3 e at most, in perchlorates, where our DFT code's match a calculation with all the electrons."}, "notes": ["Sites are numbered by element in the order of the structure's list, and are given only where an element's atoms differ by 0.05 e or more.", "A Bader charge is not an oxidation state: in a salt it's usually smaller, and in an alloy it also counts how the atoms share the space.", "Our own script averages the atoms' charges, and gives any maximum of the density on a bond between two like atoms of a non-metal or metalloid to those atoms.", "Electrons between the atoms, as in an electride, count as an atom's unless the density has a maximum there.", "The values leave out spin–orbit coupling.", "The remaining notes are on the crystal's structure and ground state.", "r²SCAN puts the magnetic metals Cr, Fe and Co too low in energy beside many of their compounds, so one that has been made can seem unstable, most of all where that element is among its competing phases.", "r²SCAN can give a metal moments that are too large, or that the real one lacks, and can choose the wrong order."], "values": {"mean_charges_e": {"W": 0.68, "Co": -0.23}, "charges_of_unlike_sites_e": {"Co1": -0.11, "Co2": -0.29}, "mean_basin_volumes_Å3": {"W": 13.5, "Co": 10.8}}, "structure": {"cell": {"a": 3.602, "c": 7.093}, "sites": [["W", "2a", 0, 0, 0], ["Co", "2b", 0, 0, 0.5], ["Co", "4d", 0, 0.5, 0.25]], "relaxed_in": "r²SCAN", "starting_structure": "a calculated one from the Open Quantum Materials Database"}, "ground_state": {"method": "r²SCAN", "program": "our DFT code", "energy_above_hull_meV_per_atom": 137, "magnetic_order": "ferromagnetic"}, "notes_on_the_results": {"notes": ["The remaining notes are on the crystal's structure and ground state.", "Another structure of this formula, a measured one (COD 1524836) in space group P6_3/mmc, lies 49 meV per atom below the crystal."]}, "run_times": {"this_property": ["Our DFT code, r²SCAN single point with Bader charges (4 atoms, 4,800 k-points, spin-polarised): 90 s on 4 vCPUs (AMD EPYC)."]}}